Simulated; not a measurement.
{"material": "amorphous SiO₂/largely crystalline HfO₂ with an oxide layer of 50% V and 50% Y", "family": "dipole layers between amorphous silica and largely crystalline hafnia", "design": {"dopant": "V", "codopant": "Y", "share": 50}, "added_cations_1e14_per_cm2": {"V": 3.63, "Y": 3.63}, "method": "Learned potentials made this structure. NEP89 quenched the two films, and PET-MAD relaxed them, and then, with every mass set to 25 u, melted the middle of the stack at 5000 K, held it at 3200 K for 4.5 ps, cooled it to 1400 K in 9 ps and then to 100 K, and relaxed it. r²SCAN at 500 eV (PAW, Γ point, dipole correction) then relaxed it for up to 12 steps, towards 0.12 eV/Å. Atoms tagged 0 stayed where the potentials put them, and those tagged 2 moved as one body. The undoped stacks' and crystalline oxides' values were calculated beforehand in the DFT code, with the same PAW files. A threshold shift is the vacuum step of a blank, which is the same stack with a layer of HfO₂, less this stack's.", "check_against_measurements": "This method missed its check: for six elements, differences between mean shifts were 0.32 V off, where 0.25 was allowed and predicting no change gives 0.44. That supports a large change's direction, and not its size. The other quantities are unchecked. No measured shift was compared for V. Measured with Y alone, in other stacks: −0.14 V for 0.1 nm of its oxide, and −0.22 V for 0.7 nm (Zheng et al., IEEE Transactions on Electron Devices, 2022).", "limits": "There is no silicon channel, gate metal or fixed charge, and the layer was put at the interface by hand. The potentials have no explicit long-range electrostatics. PET-MAD's energies favour large dipoles more than r²SCAN's do, so it probably exaggerates differences between layers. The slab's free faces can set its gap. The melt's height is fixed by an assumed volume for each oxide, which the added thickness mostly repeats.", "note": "This is one small glass. Its step scatters from glass to glass by 0.6 to 1.2 V, depending on the layer, so only the mean of many is a prediction. A state's shares are as the DFT code divides it among the atoms, and another division would give other shares.", "zero_of_the_shifts": "The blank only adds HfO₂ to HfO₂, which should shift nothing, yet its vacuum step lies 0.26 ± 0.05 V from that of the stack with no layer, for an unknown cause. So the zero of these shifts is unsure by about that much, and those from the blank were mostly more negative than the measured ones. This layer's mean shift is negative from the blank and positive from the stack with no layer, so the calculation doesn't show which way it moves a threshold.", "threshold_shift_of_all_cells_V": {"mean": -0.261, "standard_error": 0.068, "cells": 127, "mean_from_the_stack_with_no_layer": 0.007}, "r2SCAN": {"vacuum_step_hafnia_less_silica_eV": -2.265, "slab_gap_eV": 2.133, "highest_filled_state_shares": {"O": 0.94, "Si": 0.02, "Hf": 0.0, "Y": 0.02, "V": 0.01}, "lowest_empty_state_shares": {"O": 0.28, "Si": 0.0, "Hf": 0.03, "Y": 0.01, "V": 0.68}, "threshold_shift_V": 0.706, "largest_force_left_eV_per_angstrom": 0.104, "dopants": {"V": {"effective_coordination_number": 3.9, "oxygen_bond_angstrom": 1.729, "share_of_its_oxygens_on_Si": 0.06, "share_of_its_oxygens_on_Hf": 0.71}, "Y": {"effective_coordination_number": 5.29, "oxygen_bond_angstrom": 2.239, "share_of_its_oxygens_on_Si": 0.53, "share_of_its_oxygens_on_Hf": 0.37}}, "Si_O_Si_bridges": 41, "oxygens_on_one_Si": 14, "O_O_bonds": 0}, "structure_from_the_learned_potentials": {"cell_angstrom": [10.5, 10.5, 30.0], "elements": "O O Si O O O O Si Si O O Si O O O Si O O Si Si Si O O Si O O O Si O O Si Si O O O O O Si Si O O O Si Si O O Si O O Si O O O O O O O O O Si O Si Si O O O O Si Si O O Si O Hf O Hf O Hf Hf O O Hf Hf O O O O Hf O O O O O O O Hf O Hf O Hf O Hf O O Hf O O Hf O O O Hf O Hf O O O O O Hf O O O Hf O O O O Hf Hf O Hf Hf Hf O O O Hf O O O O O Hf O O Y O O O O V V Y V Y V O O O O Y O O O O O O", "tags": "011101000101001110010010000011001100010010101110111010100001101011110111112211121121222211222112111112122111222222221111121112121221121222211222111111111111111111111111", "positions_angstrom": [[2.293, 9.936, 7.368], [7.603, 0.62, 10.347], [3.768, 6.8, 11.297], [3.132, 5.328, 11.0], [10.026, 10.475, 7.573], [0.506, 1.072, 14.796], [7.614, 9.796, 6.264], [3.198, 8.731, 6.773], [0.568, 2.601, 8.841], [5.63, 3.542, 12.302], [9.346, 1.275, 5.476], [3.602, 1.337, 11.327], [1.461, 1.271, 8.848], [9.196, 4.045, 5.607], [6.269, 1.108, 13.169], [6.566, 6.506, 9.959], [3.519, 7.317, 15.287], [6.15, 9.936, 8.42], [1.002, 10.329, 8.267], [7.097, 4.115, 12.018], [3.392, 6.002, 7.649], [3.493, 7.612, 7.926], [7.678, 4.566, 13.516], [0.441, 7.893, 5.973], [5.853, 1.203, 6.458], [0.282, 7.858, 7.614], [1.754, 5.787, 7.716], [6.083, 5.442, 6.915], [5.638, 8.54, 14.63], [4.854, 0.473, 10.644], [0.398, 6.431, 8.425], [9.341, 2.633, 6.396], [6.872, 5.189, 10.838], [3.53, 2.705, 10.416], [2.081, 8.043, 5.701], [0.166, 2.857, 7.299], [4.703, 9.292, 6.291], [3.0, 4.122, 9.897], [6.062, 10.117, 6.803], [10.09, 9.16, 5.392], [5.447, 3.015, 14.845], [6.029, 2.026, 8.919], [8.801, 7.692, 11.781], [9.2, 10.286, 6.168], [0.967, 9.349, 9.553], [1.432, 3.831, 9.474], [1.034, 8.121, 10.559], [9.614, 5.577, 7.829], [10.364, 8.482, 11.651], [5.298, 2.345, 13.365], [9.754, 2.249, 9.726], [6.267, 6.156, 8.358], [9.299, 6.309, 12.461], [4.55, 5.86, 6.448], [2.269, 0.472, 11.507], [10.116, 6.56, 5.461], [7.469, 5.895, 6.142], [5.995, 3.833, 6.919], [8.076, 2.392, 7.376], [6.138, 0.58, 9.643], [2.532, 7.876, 11.103], [9.087, 5.544, 6.253], [8.765, 1.66, 10.892], [3.85, 4.76, 8.619], [4.201, 6.996, 12.828], [5.713, 5.875, 14.67], [5.111, 7.117, 10.432], [4.86, 7.145, 14.273], [6.465, 2.39, 7.401], [8.109, 3.007, 11.487], [0.49, 6.694, 9.977], [8.477, 8.476, 16.744], [6.294, 4.38, 20.996], [7.913, 1.276, 20.645], [4.594, 0.467, 22.599], [8.086, 1.729, 24.178], [8.314, 3.027, 19.814], [1.265, 5.378, 20.457], [9.796, 3.35, 18.447], [6.332, 2.88, 24.607], [6.997, 2.879, 17.128], [7.93, 8.823, 19.589], [9.832, 4.315, 23.075], [9.002, 6.977, 16.392], [4.594, 5.717, 22.593], [9.839, 0.439, 24.552], [1.083, 0.472, 22.594], [4.588, 6.977, 24.175], [8.713, 5.134, 18.444], [9.914, 4.722, 20.98], [9.842, 8.13, 24.605], [8.09, 8.445, 22.791], [4.591, 8.444, 22.786], [6.479, 9.652, 20.887], [1.148, 8.915, 14.695], [4.587, 1.729, 24.178], [7.465, 0.528, 18.777], [4.696, 0.226, 20.409], [6.02, 1.781, 20.959], [9.626, 5.246, 14.112], [3.215, 1.742, 20.524], [1.084, 1.73, 24.176], [6.535, 6.729, 19.63], [1.083, 3.196, 22.785], [1.086, 6.98, 24.171], [0.703, 4.881, 18.541], [2.891, 4.361, 20.948], [10.074, 6.672, 18.177], [6.343, 0.439, 24.549], [4.586, 3.191, 22.783], [2.836, 5.687, 24.537], [9.839, 9.567, 23.078], [8.082, 5.723, 22.594], [2.835, 4.31, 23.072], [8.084, 3.196, 22.787], [1.078, 5.72, 22.592], [10.462, 3.512, 13.852], [4.134, 7.243, 18.072], [4.598, 4.672, 18.902], [6.749, 4.348, 15.458], [2.865, 9.668, 20.873], [2.836, 8.127, 24.603], [1.242, 10.252, 18.87], [4.653, 3.321, 20.359], [0.911, 6.232, 14.682], [6.337, 5.687, 24.551], [9.243, 10.083, 20.608], [6.336, 8.129, 24.608], [2.584, 8.706, 18.825], [6.342, 9.562, 23.08], [8.094, 0.472, 22.596], [1.417, 0.866, 20.487], [8.001, 5.288, 20.343], [6.335, 4.314, 23.077], [1.196, 7.454, 17.071], [9.834, 2.881, 24.605], [2.836, 0.438, 24.545], [8.088, 6.977, 24.179], [2.835, 2.879, 24.603], [10.132, 2.044, 16.955], [5.008, 1.84, 18.724], [1.089, 8.447, 22.781], [9.833, 5.688, 24.547], [2.84, 9.563, 23.078], [6.253, 5.61, 17.11], [9.558, 0.874, 12.038], [0.529, 10.281, 16.643], [1.382, 7.184, 19.666], [8.022, 8.647, 12.765], [4.457, 9.596, 18.838], [7.063, 8.539, 17.569], [6.352, 1.454, 17.672], [1.74, 7.505, 15.414], [0.729, 10.445, 12.815], [5.39, 6.106, 18.437], [7.291, 10.105, 14.088], [9.843, 2.381, 15.1], [2.687, 9.482, 16.915], [9.025, 7.159, 19.949], [0.396, 2.34, 19.78], [8.892, 4.218, 15.744], [4.829, 9.001, 16.675], [9.5, 8.816, 18.042], [3.838, 1.834, 12.881], [8.854, 9.61, 15.69], [5.954, 0.431, 16.388], [8.434, 1.721, 14.699], [7.884, 7.445, 10.384]]}, "structure_after_r2SCAN": {"cell_angstrom": [10.5, 10.5, 30.0], "elements": "O O Si O O O O Si Si O O Si O O O Si O O Si Si Si O O Si O O O Si O O Si Si O O O O O Si Si O O O Si Si O O Si O O Si O O O O O O O O O Si O Si Si O O O O Si Si O O Si O Hf O Hf O Hf Hf O O Hf Hf O O O O Hf O O O O O O O Hf O Hf O Hf O Hf O O Hf O O Hf O O O Hf O Hf O O O O O Hf O O O Hf O O O O Hf Hf O Hf Hf Hf O O O Hf O O O O O Hf O O Y O O O O V V Y V Y V O O O O Y O O O O O O", "tags": "011101000101001110010010000011001100010010101110111010100001101011110111112211121121222211222112111112122111222222221111121112121221121222211222111111111111111111111111", "positions_angstrom": [[2.293, 9.936, 7.368], [7.597, 0.634, 10.344], [3.749, 6.78, 11.25], [3.099, 5.318, 10.97], [10.026, 10.475, 7.573], [0.408, 0.955, 14.688], [7.614, 9.796, 6.264], [3.198, 8.731, 6.773], [0.568, 2.601, 8.841], [5.551, 3.604, 12.296], [9.346, 1.275, 5.476], [3.588, 1.335, 11.29], [1.461, 1.271, 8.848], [9.196, 4.045, 5.607], [6.159, 1.174, 13.128], [6.551, 6.511, 9.947], [3.327, 7.296, 15.148], [6.15, 9.936, 8.42], [1.002, 10.329, 8.267], [7.041, 4.132, 12.034], [3.392, 6.002, 7.649], [3.493, 7.612, 7.926], [7.576, 4.563, 13.566], [0.441, 7.893, 5.973], [5.853, 1.203, 6.458], [0.282, 7.858, 7.614], [1.754, 5.787, 7.716], [6.083, 5.442, 6.915], [5.437, 8.571, 14.546], [4.858, 0.472, 10.646], [0.398, 6.431, 8.425], [9.341, 2.633, 6.396], [6.846, 5.221, 10.87], [3.532, 2.696, 10.38], [2.081, 8.043, 5.701], [0.166, 2.857, 7.299], [4.703, 9.292, 6.291], [2.99, 4.112, 9.874], [6.062, 10.117, 6.803], [10.09, 9.16, 5.392], [5.34, 3.066, 14.831], [6.029, 2.026, 8.919], [8.777, 7.68, 11.762], [9.2, 10.286, 6.168], [0.964, 9.343, 9.554], [1.424, 3.829, 9.474], [1.022, 8.103, 10.542], [9.614, 5.577, 7.829], [10.324, 8.458, 11.61], [5.195, 2.407, 13.339], [9.73, 2.298, 9.711], [6.267, 6.156, 8.358], [9.247, 6.324, 12.524], [4.55, 5.86, 6.448], [2.284, 0.431, 11.449], [10.116, 6.56, 5.461], [7.469, 5.895, 6.142], [5.995, 3.833, 6.919], [8.076, 2.392, 7.376], [6.136, 0.582, 9.636], [2.515, 7.864, 11.112], [9.087, 5.544, 6.253], [8.738, 1.705, 10.864], [3.85, 4.76, 8.619], [4.219, 6.867, 12.773], [5.686, 5.963, 14.775], [5.087, 7.127, 10.392], [4.749, 7.122, 14.242], [6.465, 2.39, 7.401], [8.052, 3.025, 11.498], [0.49, 6.673, 9.977], [7.954, 8.252, 16.628], [5.631, 4.066, 20.814], [7.312, 1.049, 20.47], [3.922, 0.135, 22.417], [7.414, 1.397, 23.996], [7.598, 2.82, 19.612], [0.606, 5.048, 20.294], [9.045, 3.096, 18.1], [5.66, 2.548, 24.425], [7.074, 2.658, 16.986], [7.373, 8.458, 19.51], [9.16, 3.983, 22.894], [8.499, 6.769, 16.175], [3.921, 5.385, 22.412], [9.166, 0.107, 24.37], [0.41, 0.14, 22.413], [3.916, 6.645, 23.994], [8.078, 4.95, 18.249], [9.262, 4.367, 20.825], [9.169, 7.798, 24.423], [7.417, 8.113, 22.61], [3.918, 8.112, 22.605], [5.811, 9.288, 20.703], [0.811, 8.743, 14.478], [3.914, 1.397, 23.996], [6.868, 0.321, 18.628], [4.034, -0.153, 20.306], [5.351, 1.434, 20.678], [9.514, 5.23, 14.165], [2.6, 1.408, 20.17], [0.411, 1.398, 23.995], [5.953, 6.495, 19.545], [0.41, 2.864, 22.604], [0.413, 6.648, 23.99], [0.038, 4.552, 18.399], [2.168, 3.955, 20.791], [9.55, 6.409, 18.038], [5.67, 0.107, 24.368], [3.913, 2.859, 22.602], [2.163, 5.355, 24.356], [9.166, 9.235, 22.897], [7.409, 5.391, 22.413], [2.162, 3.978, 22.891], [7.411, 2.864, 22.606], [0.405, 5.388, 22.41], [10.342, 3.508, 13.805], [3.648, 7.161, 17.906], [3.766, 4.691, 18.962], [6.632, 4.346, 15.506], [2.217, 9.318, 20.702], [2.164, 7.795, 24.422], [0.708, 9.981, 18.61], [4.002, 3.048, 20.122], [0.762, 6.147, 14.849], [5.664, 5.355, 24.369], [8.631, 9.763, 20.495], [5.664, 7.797, 24.427], [1.965, 8.379, 18.574], [5.669, 9.23, 22.899], [7.422, 0.14, 22.415], [0.746, 0.575, 20.243], [7.378, 4.957, 20.165], [5.662, 3.982, 22.896], [0.691, 7.386, 17.055], [9.161, 2.549, 24.423], [2.164, 0.106, 24.364], [7.415, 6.645, 23.998], [2.162, 2.547, 24.421], [9.855, 1.787, 16.782], [4.661, 2.116, 18.321], [0.416, 8.115, 22.6], [9.16, 5.356, 24.366], [2.167, 9.231, 22.896], [5.605, 5.168, 17.158], [9.564, 0.918, 11.982], [0.041, 10.12, 16.446], [0.812, 6.856, 19.516], [7.974, 8.67, 12.691], [3.741, 9.585, 18.564], [6.511, 8.293, 17.41], [5.998, 1.429, 17.508], [1.541, 7.556, 15.404], [0.696, 10.426, 12.7], [4.757, 5.918, 18.378], [7.09, 10.063, 13.952], [9.744, 2.278, 14.955], [2.179, 9.143, 16.584], [8.485, 6.827, 19.862], [-0.489, 1.88, 19.569], [8.853, 4.066, 15.81], [4.423, 8.977, 16.542], [8.9, 8.48, 17.986], [3.746, 1.882, 12.849], [8.423, 9.461, 15.687], [5.525, 0.434, 16.247], [8.343, 1.638, 14.5], [7.884, 7.431, 10.357]]}, "run_times": ["melt and quench of 2 cells with the learned potential PET-MAD, 64 runs (168 atoms): 2,280 to 5,525 s each on 4 vCPUs (AMD EPYC, Intel Xeon).", "r²SCAN relaxation, 128 runs (168 atoms): 89 to 735 s each on 16 vCPUs (AMD EPYC, Intel Xeon).", "HSE06 single point, 4 runs (168 atoms): 454 to 712 s each on 16 vCPUs (AMD EPYC)."]}